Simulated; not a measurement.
{"title": "A matched pair for the selective deposition of Ru: Ru(EtCp)₂, with aniline as the inhibitor, on Ru(0001) and on bare Al₂O₃", "precursor": "Ru(EtCp)₂ [bis(ethylcyclopentadienyl)ruthenium]", "inhibitor": "aniline", "co-reactant": "H₂ [hydrogen]", "series": ["Selective deposition: Ru(EtCp)₂ [bis(ethylcyclopentadienyl)ruthenium], after aniline, on two surfaces. The first is bare Ru(0001), and the second is each member in turn"], "method": "Plane-wave PAW DFT, on periodic slabs. Learned potentials quenched any glass and proposed the poses and paths, and r²SCAN+rVV10 refined the lowest, so it gives the structures, bond lengths and charges. The other functionals' energies are single points on those structures, with hybrids only where the slab has a gap. A lower pose or path may exist, and only a few sorts of first reaction were searched. On a layer those were up to three sorts at what is left of the surface, and one attack on the inhibitor.", "known_errors": "Such calculations failed our test of whether they predict a measured selectivity. A kinetic rule, which we fixed beforehand, turned their energies into a call of growth on one surface, on the other, or with no selectivity. It was right for 22 of 50 published cases (44%), where always saying “no selectivity” is right for 25. Of the 25 selective cases it got 6 and had 3 backwards, and it called 9 of the other 25 selective. Where all the functionals agreed it was right for 19 of 38. On 24 further cases it got 11, as does that same guess. This tests the slabs, the energies and that rule together, and says nothing of any one energy's accuracy. The simpler comparisons of rates that are given here weren't tested themselves, and neither they nor the methods' agreement should be read as a forecast of whether or where a film grows. Each surface is one small, ideal patch, which is taken to stay as it is. A rate is that of the most reactive site that was found, however scarce, so a face with few such sites can seem as reactive as one with many. Steps, grain boundaries, dirt, later reactions, the precursor's decomposition in the gas and the growth of nuclei are left out, so a ratio of first steps' rates isn't a film's selectivity. This method's transition states missed our check against measurements: r²SCAN+rVV10 put 18 of 19, mostly of small molecules on silicon and metals, lower against the gas than experiments do, and was off by 0.38 eV on average (76% of their mean size, or 3.7 decades in a rate at 250 °C), and rev-vdW-DF2 by 0.30 eV (59%). A second check judged r²SCAN+rVV10's mean errors by pass marks that we fixed beforehand. Its measurements are mostly of small molecules, and its desorptions mostly of weakly bound ones, near 200 K. The 55 free-energy barriers to desorption from metals were 22% off, mostly too high, which passes, but is no better than guessing one value for all (rev-vdW-DF2 was 30% off, mostly too low, and misses). Without Au and Ag r²SCAN+rVV10's error is 32%, which would miss. The 31 on bare oxides and graphite were 18% off, which passes (rev-vdW-DF2 was 29% off, and misses). The 20 prefactors of desorption were 1.5 decades off, mostly too high, which only just passes, but is no better than guessing one value for all. The 16 free-energy barriers to a first reaction on metals were 26% off, mostly too low, which misses (rev-vdW-DF2 was 26% off, mostly too low, and misses). The 14 free-energy barriers to a layer's decomposition on metals were 51% off, mostly too high, which misses, and is no better than guessing one value for all (rev-vdW-DF2 was 50% off, and misses). The worst was four times too high, in a perfect layer that left its fragments no free site, and 3 more layers gave no value. The 10 chances that a precursor reacts at a collision were 4.2 decades off, too high in 8, which misses, and is no better than guessing one value for all (rev-vdW-DF2 was 4.0 decades off, too high in 8, and misses). About half of those references are our estimates from the dose that saturates a face, whereas the calculation is for its best site. The 12 chances that H₂ or CH₄ reacts at a collision with a metal were 1.6 decades off, too high in 12, which passes (rev-vdW-DF2 was 1.0 decades off, too high in 10, and passes). The 43 full layers' densities were 27% off, which misses. On metals the outcome was right for 42 of 43 molecules that react on heating, and 18 of 27 that leave whole, which misses. Another 5 of its slowest cases hadn't ended. No rate was checked for a precursor of Mo, Ru or Hf, on a native oxide, or for any precursor on a layer. ", "definitions": "Energies are electronic ones, in eV, with no zero-point term. A binding energy, a top and a reaction energy count from the surface and the molecule apart, and are negative where they lie lower. A reaction's top is its highest saddle, or what stands in for one, and its products may lie higher still. Its barrier is that top above the whole molecule's bound state, as it's given. No barrier was searched between that state and the gas or a path's start, so the desorption barrier is taken as the binding's size. A reaction's values are those of the site where its path was followed, and its product may lie lower at another. A table of the fastest reaction's rates takes each method's own fastest at each temperature. But on a layer each reaction's way in from the gas was followed too, and gives the top where it's the harder step. A layer's loss counts from the intact layer, with any co-reactant apart. It's that of one of the better-held molecules, so a weaker one may go sooner, and the last ones later. A method that has no value for it is given r²SCAN+rVV10's in the fates. Those and the uptakes are a freshly dosed layer's, before any co-reactant. A star marks what is bound to the surface, and ·H a molecule or ligand that has taken up a hydrogen.", "rates": {"about": "Rates are by transition-state theory, from each named method's energies on r²SCAN+rVV10's structures, with a value for each temperature. The spread is the range of the methods' logarithms. rev-vdW-DF2 and optB88-vdW are close kin, so their agreement shows little. Gases are ideal, with their translation, rigid rotation, symmetry number and spin. Calculated vibrations are r²SCAN+rVV10's harmonic ones, of the whole molecule and of the surface's light atoms that it engages. A small imaginary one counts as real, and any under 50 cm⁻¹ is raised to that. Estimated vibrations come from a rule of ours, which turns a gas's rigid motions into soft vibrations and is fitted to calculated ones, so their prefactors are only typical ones. On 919 calculated states, most of them outside that fit, it misses the free energy's thermal part by 12% on average (about 13-fold in a rate at 280 °C), and by far more with bulky ligands, so it's shifted to match a like calculated state where there is one. For a bulky precursor that is bonded or reacting on an insulator's layer, that shift instead comes from fits of ours to how tightly its structure is held, made on about 4,000 calculated states. With each face left out in turn, they miss those states' thermal part by 5% on average (about threefold in a rate at 250 °C). They're less sure in the most crowded states, and at a top that is no saddle. On a conductor's layer the same fits are used, and are less sure, since they were made on insulators. They're corrected there by half of their mean miss on the clean face, for that precursor or else for others. Every site is taken to cover 0.2 nm², to match the calculated one, to ignore its neighbours and to trap each molecule that strikes it while it's empty. Desorption follows from that by detailed balance. “At once” marks a constant over kT/h, about 10¹³ s⁻¹, where this theory fails and no spread is given. A reaction's rate is how fast an unreacted site is converted for good, if that were its only reaction. A product can fall back until its by-product leaves, or until a further step uses it up, which is assumed to take a second. Only the time that a site spends unreacted is counted, so a rate can exceed that step's. A layer's group that leaves as a molecule counts as lost only once it's in the gas. An H atom that splits off an arriving molecule on a metal is assumed not to return. The rate includes the wait for a molecule, so it can't exceed the collisions, and methods that all reach that limit may still differ on the barrier. Tunnelling, other conformers and a weakly bound molecule's free gliding are left out, so the spread isn't the whole error. These are single steps on an ideal face, and not rates of growth.", "celsius": [150, 250, 350], "pressures_Pa": {"precursor": 10, "inhibitor": 100, "co-reactant": 100}}, "surfaces": {"Ru(0001)": {"is": "bare Ru(0001)", "work_function_eV": {"r²SCAN+rVV10": 5.15}}, "bare Al₂O₃": {"is": "bare amorphous Al₂O₃", "note": "This is one patch of 1.1 nm² of one glass, whose sites differ from each other and from other patches'.", "slab's_band_edges_from_the_vacuum_eV": {"r²SCAN+rVV10": {"highest_filled": -7.2, "lowest_empty": -2.87}, "HSE06-D3(BJ)": {"highest_filled": -8.03, "lowest_empty": -2.64}}}}, "precursor_on_the_clean_surfaces": {"Ru(0001)": {"cell": "1.01 nm², 64 atoms before the gas, 3×3 k-points and 510 eV", "doubts": ["Some of these results are doubtful; see the notes after them."], "whole_molecule": {"held_by": "3 bonds between its Ru and the face's Ru and 5 bonds between its C and the face's Ru", "shortest_distances_Å": {"its Ru to the face's Ru": 2.56, "its C to the face's Ru": 2.14}, "its_most_stretched_bond": "Ru–C, by 114%", "bader_charge_of_the_bound_molecule_e": -0.38, "binding_energy_eV": {"r²SCAN+rVV10": -3.15, "rev-vdW-DF2": -2.7, "optB88-vdW": -2.62, "spread": "0.53 eV (17%)"}, "vibrations": "calculated", "desorption": {"log10_prefactor_per_second_at_250_C": 18.1, "log10_rate_constant_per_second": {"r²SCAN+rVV10": [-20.3, -13.0, -8.0], "rev-vdW-DF2": [-15.0, -8.6, -4.3], "optB88-vdW": [-14.0, -7.9, -3.7], "spread": [6.3, 5.1, 4.3]}}}, "fastest_reaction_by_r²SCAN+rVV10_at_250_C": {"equation": "Ru(EtCp)₂ → C₁₄H₁₇Ru* + H*, by C–H scission", "doubts": ["Its top is the highest structure on the lowest way through all that DFT's search calculated, and may be no true saddle.", "Some of these results are doubtful; see the notes after them."], "sort": "scission of one of its C–H bonds", "lengths_at_its_top_Å": {"C–H, parting": 1.44}, "bader_charge_of_the_gas's_atoms_at_its_end_e": -0.59, "barrier_eV": {"r²SCAN+rVV10": 0.21, "rev-vdW-DF2": 0.18, "optB88-vdW": 0.22, "spread": "0.04 eV (19%)"}, "reaction_energy_eV": {"r²SCAN+rVV10": -3.94, "rev-vdW-DF2": -3.44, "optB88-vdW": -3.31, "spread": "0.63 eV (16%)"}, "vibrations": "calculated", "log10_prefactor_per_second_at_250_C": 13.0, "notes_on_the_results": {"doubts": ["An approximate top stands in for its transition state, so its rate is rough.", "On its path the molecule comes near its periodic image, so the values include that contact."]}}, "log10_rate_of_the_fastest_reaction_per_site_per_second": {"r²SCAN+rVV10": [4.2, 4.1, 4.1], "rev-vdW-DF2": [4.2, 4.1, 4.1], "optB88-vdW": [4.2, 4.1, 4.1], "spread": [0.0, 0.0, 0.0]}, "other_reactions": [{"equation": "Ru(EtCp)₂ → Ru(EtCp)* + EtCp*", "no_result": "DFT followed it, but its top, its product or its rate was unsound, so its values are left out. As calculated it wasn't clearly faster than those that are given, though it might be."}], "notes_on_the_results": {"doubts": ["The bound molecule comes within 2.3 Å of its periodic image, so its energy includes that contact.", "The bound molecule has a bond far longer than in the gas (Ru–C, by 114%), so it's only loosely called whole. Its binding, and the barriers that count from it, are those of a molecule that has already opened or partly come apart."]}}, "bare Al₂O₃": {"cell": "1.11 nm², 99 atoms before the gas, 1×1 k-points and 540 eV", "doubts": ["Some of these results are doubtful; see the notes after them."], "whole_molecule": {"held_by": "1 bond between its C and the face's Al", "shortest_distances_Å": {"its C to the face's Al": 2.55}, "bader_charge_of_the_bound_molecule_e": 0.08, "binding_energy_eV": {"r²SCAN+rVV10": -1.63, "rev-vdW-DF2": -1.55, "optB88-vdW": -1.87, "HSE06-D3(BJ)": -1.77, "ωB97M-V": -1.75, "spread": "0.32 eV (20%)"}, "vibrations": "calculated", "desorption": {"log10_prefactor_per_second_at_250_C": 18.4, "log10_rate_constant_per_second": {"r²SCAN+rVV10": [0.5, 4.0, 6.3], "rev-vdW-DF2": [1.4, 4.7, 6.9], "optB88-vdW": [-2.4, 1.6, 4.3], "HSE06-D3(BJ)": [-1.2, 2.6, 5.1], "ωB97M-V": [-1.0, 2.8, 5.3], "spread": [3.8, 3.1, 2.6]}}}, "fastest_reaction_by_r²SCAN+rVV10_at_250_C": {"equation": "Ru(EtCp)₂ → Ru(EtCp)* + EtCp*", "doubts": ["Some of these results are doubtful; see the notes after them."], "sort": "scission of its Ru–EtCp bond", "lengths_at_its_top_Å": {"Ru–C, parting": 2.89, "Ru–O, forming": 2.64, "C–Al, forming": 2.22}, "bader_charge_of_the_gas's_atoms_at_its_end_e": -0.15, "barrier_eV": {"r²SCAN+rVV10": 2.25, "rev-vdW-DF2": 2.25, "optB88-vdW": 2.21, "HSE06-D3(BJ)": 2.29, "ωB97M-V": 2.44, "spread": "0.23 eV (10%)"}, "reaction_energy_eV": {"r²SCAN+rVV10": 0.14, "rev-vdW-DF2": 0.28, "optB88-vdW": -0.1, "HSE06-D3(BJ)": 0.07, "ωB97M-V": 0.23, "spread": "0.38 eV (271%)"}, "vibrations": "calculated", "log10_prefactor_per_second_at_250_C": 13.8, "notes_on_the_results": {"doubts": ["By r²SCAN+rVV10 at 250 °C its product mostly falls back, so its rate rests on the assumed further step, and would be higher if that is quicker.", "One of its bonds parts where no saddle was located, so its saddle is that of another stage."]}}, "log10_rate_of_the_fastest_reaction_per_site_per_second": {"r²SCAN+rVV10": [-19.7, -16.0, -15.3], "rev-vdW-DF2": [-20.4, -17.0, -16.4], "optB88-vdW": [-19.7, -15.8, -13.5], "HSE06-D3(BJ)": [-20.5, -16.4, -14.7], "ωB97M-V": [-22.3, -17.9, -16.0], "spread": [2.6, 2.1, 2.9]}, "notes_on_the_results": {"doubts": ["The face has rearranged under the bound molecule, in that 1 of its Al–O bonds parted. The binding includes that, and no barrier to it was searched for."]}}}, "inhibitor_on_the_clean_surfaces": {"Ru(0001)": {"cell": "1.01 nm², 64 atoms before the gas, 3×3 k-points and 510 eV", "whole_molecule": {"held_by": "3 bonds between its C and the face's Ru and 1 bond between its N and the face's Ru", "shortest_distances_Å": {"its C to the face's Ru": 2.15, "its N to the face's Ru": 2.21}, "its_most_stretched_bond": "C–C, by 4%", "bader_charge_of_the_bound_molecule_e": -0.29, "binding_energy_eV": {"r²SCAN+rVV10": -3.48, "rev-vdW-DF2": -3.03, "optB88-vdW": -2.75, "spread": "0.73 eV (21%)"}, "vibrations": "calculated", "desorption": {"log10_prefactor_per_second_at_250_C": 19.0, "log10_rate_constant_per_second": {"r²SCAN+rVV10": [-22.2, -14.3, -8.9], "rev-vdW-DF2": [-16.8, -10.0, -5.3], "optB88-vdW": [-13.5, -7.2, -3.0], "spread": [8.7, 7.1, 5.9]}}}, "fastest_reaction_by_r²SCAN+rVV10_at_250_C": {"equation": "aniline → NHPh* + H*, by N–H scission", "doubts": ["Some of these results are doubtful; see the notes after them."], "sort": "scission of its N–H bond", "lengths_at_its_top_Å": {"N–H, parting": 1.45}, "bader_charge_of_the_gas's_atoms_at_its_end_e": -1.01, "barrier_eV": {"r²SCAN+rVV10": 0.95, "rev-vdW-DF2": 0.91, "optB88-vdW": 0.94, "spread": "0.04 eV (4%)"}, "top_eV": {"r²SCAN+rVV10": -2.53, "rev-vdW-DF2": -2.12, "optB88-vdW": -1.8, "spread": "0.73 eV (29%)"}, "reaction_energy_eV": {"r²SCAN+rVV10": -3.47, "rev-vdW-DF2": -3.03, "optB88-vdW": -2.73, "spread": "0.74 eV (21%)"}, "vibrations": "calculated and estimated", "log10_prefactor_per_second_at_250_C": 13.3, "notes_on_the_results": {"doubts": ["By r²SCAN+rVV10 at 250 °C its H could return within a second, so its rate holds only if that H is carried off.", "Its reaction energy is that of a lower form of the product, to which no way was calculated."]}}, "log10_rate_of_the_fastest_reaction_per_site_per_second": {"r²SCAN+rVV10": [4.1, 5.3, 5.3], "rev-vdW-DF2": [4.6, 5.3, 5.3], "optB88-vdW": [4.2, 5.3, 5.3], "spread": [0.5, 0.0, 0.0]}, "other_reactions": [{"equation": "aniline → C₆H₆N* + H*, by C–H scission", "r²SCAN+rVV10": {"top_eV": -2.55, "reaction_energy_eV": -3.14}}]}, "bare Al₂O₃": {"cell": "1.11 nm², 99 atoms before the gas, 1×1 k-points and 540 eV", "whole_molecule": {"held_by": "1 bond between its N and the face's Al", "shortest_distances_Å": {"its N to the face's Al": 2.03}, "its_most_stretched_bond": "N–C, by 4%", "bader_charge_of_the_bound_molecule_e": 0.03, "binding_energy_eV": {"r²SCAN+rVV10": -1.79, "rev-vdW-DF2": -1.62, "optB88-vdW": -1.82, "HSE06-D3(BJ)": -1.87, "ωB97M-V": -1.88, "spread": "0.26 eV (15%)"}, "vibrations": "calculated", "desorption": {"log10_prefactor_per_second_at_250_C": 18.0, "log10_rate_constant_per_second": {"r²SCAN+rVV10": [-1.8, 2.0, 4.6], "rev-vdW-DF2": [0.3, 3.7, 6.0], "optB88-vdW": [-2.1, 1.8, 4.4], "HSE06-D3(BJ)": [-2.7, 1.3, 3.9], "ωB97M-V": [-2.8, 1.2, 3.9], "spread": [3.1, 2.5, 2.1]}}}, "fastest_reaction_by_r²SCAN+rVV10_at_250_C": {"equation": "aniline → NHPh* + H*, by N–H scission", "doubts": ["Some of these results are doubtful; see the notes after them."], "sort": "scission of its N–H bond", "lengths_at_its_top_Å": {"N–H, parting": 1.31, "H–O, forming": 1.25, "N–Al, forming": 1.93}, "bader_charge_of_the_gas's_atoms_at_its_end_e": -0.22, "barrier_eV": {"r²SCAN+rVV10": 0.91, "rev-vdW-DF2": 0.85, "optB88-vdW": 0.99, "HSE06-D3(BJ)": 0.95, "ωB97M-V": 1.12, "spread": "0.27 eV (30%)"}, "top_eV": {"r²SCAN+rVV10": -0.89, "rev-vdW-DF2": -0.77, "optB88-vdW": -0.83, "HSE06-D3(BJ)": -0.92, "ωB97M-V": -0.76, "spread": "0.16 eV (18%)"}, "reaction_energy_eV": {"r²SCAN+rVV10": -1.78, "rev-vdW-DF2": -1.56, "optB88-vdW": -1.73, "HSE06-D3(BJ)": -1.88, "ωB97M-V": -1.82, "spread": "0.32 eV (18%)"}, "vibrations": "calculated", "log10_prefactor_per_second_at_250_C": 13.2, "notes_on_the_results": {"doubts": ["By r²SCAN+rVV10 at 250 °C its product mostly falls back, so its rate rests on the assumed further step, and would be higher if that is quicker."]}}, "log10_rate_of_the_fastest_reaction_per_site_per_second": {"r²SCAN+rVV10": [0.8, 0.7, 0.6], "rev-vdW-DF2": [0.2, 0.2, -0.5], "optB88-vdW": [-0.2, -0.1, -0.1], "HSE06-D3(BJ)": [1.0, 0.9, 0.8], "ωB97M-V": [0.2, 0.3, 0.3], "spread": [1.2, 1.0, 1.3]}}}, "inhibitor_layers": {"Ru(0001)": {"form": "a layer of C₆H₆N from aniline, held by N–Ru and C–Ru bonds (aniline → C₆H₆N* + ½ H₂)", "molecules_in_the_cell": 3, "molecules_per_nm2": 1.9, "height_Å": 2.6, "bonds_to_the_face": {"N–Ru": {"for_each_molecule": 1.0, "mean_Å": 2.14}, "C–Ru": {"for_each_molecule": 4.7, "mean_Å": 2.28}}, "share_of_the_face_hidden_from_above": 0.74, "widest_opening_from_above_Å": 3.6, "widest_opening_with_one_missing_Å": 6.8, "energy_of_adding_the_first_eV": {"r²SCAN+rVV10": -2.85, "rev-vdW-DF2": -2.47, "optB88-vdW": -2.26, "spread": "0.59 eV (21%)"}, "loss_by_H₂": {"equation": "C₆H₆N* + H₂ → aniline + H*", "doubts": ["Some of these results are doubtful; see the notes after them."], "top_eV": {"rev-vdW-DF2": -0.07, "optB88-vdW": 0.04}, "note": "In r²SCAN+rVV10 its top is crossed far faster than this, and the rate is set by the escape of what leaves.", "reaction_energy_with_the_by_product_adsorbed_eV": {"rev-vdW-DF2": -0.86, "optB88-vdW": -0.77}, "reaction_energy_with_the_by_product_in_the_gas_eV": {"r²SCAN+rVV10": 1.84, "rev-vdW-DF2": 1.58, "optB88-vdW": 1.45, "spread": "0.39 eV (21%)"}, "vibrations": "calculated", "log10_rate_per_molecule_per_second": {"r²SCAN+rVV10": [-14.5, -9.3, -6.3], "rev-vdW-DF2": [-10.7, -6.8, -4.2], "optB88-vdW": [-9.2, -5.6, -3.2], "spread": [5.3, 3.7, 3.1]}, "notes_on_the_results": {"doubts": ["The layer is crowded, in that its weakest molecule gains 0.5 eV less than a lone one in r²SCAN+rVV10. Any one molecule's loss can relieve that, so a fast loss may only thin the layer."]}}}, "bare Al₂O₃": {"form": "a layer of C₆H₆N and H from aniline, held by N–Al bonds (aniline → C₆H₆N* + H*)", "molecules_in_the_cell": 3, "molecules_per_nm2": 2.7, "height_Å": 5.5, "bonds_to_the_face": {"N–Al": {"for_each_molecule": 1.3, "mean_Å": 1.94}}, "hydrogen_bonds": {"the face's O–H to its N": {"for_each_molecule": 0.3, "mean_Å": 1.8}, "its N–H to the face's O": {"for_each_molecule": 0.3, "mean_Å": 2.03}}, "share_of_the_face_hidden_from_above": 0.68, "widest_opening_from_above_Å": 4.4, "widest_opening_with_one_missing_Å": 6.0, "face's_protons_left_in_the_cell": {"O–H": 3}, "energy_of_adding_the_first_eV": {"r²SCAN+rVV10": -1.95, "rev-vdW-DF2": -1.81, "optB88-vdW": -1.91, "HSE06-D3(BJ)": -1.99, "ωB97M-V": -2.02, "spread": "0.21 eV (11%)"}}}, "precursor_on_a_full_layer": {"Ru(0001)": {"cell": "1.57 nm², with 139 atoms in the slab and its layer, 2×2 k-points and a cutoff of 510 eV", "not_searched": ["No further reaction was searched, since in the learned potential the precursor reacts freely with the face itself."], "whole_molecule": {"held_by": "no bond or hydrogen bond, going by distances", "shortest_distances_Å": {"its H to the face's Ru": 2.76}, "height_of_its_Ru_above_the_undisturbed_layer's_highest_heavy_atom_Å": 3.2, "bader_charge_of_the_bound_molecule_e": -0.05, "binding_energy_eV": {"r²SCAN+rVV10": -1.04, "rev-vdW-DF2": -0.87, "optB88-vdW": -1.16, "spread": "0.29 eV (28%)"}, "vibrations": "estimated", "desorption": {"log10_prefactor_per_second_at_250_C": 18.2, "log10_rate_constant_per_second": {"r²SCAN+rVV10": [7.2, 9.3, 10.8], "rev-vdW-DF2": [9.2, 11.0, 12.1], "optB88-vdW": [5.8, 8.2, 9.8], "spread": [3.4, 2.8, 2.3]}}}, "fastest_reaction_by_r²SCAN+rVV10_at_250_C": {"equation": "Ru(EtCp)₂ → C₁₄H₁₇Ru* + H*, by C–H scission", "doubts": ["Some of these results are doubtful; see the notes after them."], "sort": "scission of one of its C–H bonds", "lengths_at_its_top_Å": {"C–H, parting": 1.45}, "barrier_eV": {"r²SCAN+rVV10": 0.27, "rev-vdW-DF2": 0.42, "optB88-vdW": 0.59, "spread": "0.32 eV (119%)"}, "top_eV": {"r²SCAN+rVV10": -0.77, "rev-vdW-DF2": -0.44, "optB88-vdW": -0.57, "spread": "0.33 eV (43%)"}, "reaction_energy_eV": {"r²SCAN+rVV10": -1.58, "rev-vdW-DF2": -1.19, "optB88-vdW": -1.29, "spread": "0.39 eV (25%)"}, "vibrations": "estimated", "log10_prefactor_per_second_at_250_C": 12.8, "notes_on_the_results": {"doubts": ["By r²SCAN+rVV10 at 250 °C its H could return within a second, so its rate holds only if that H is carried off."]}}, "log10_rate_of_the_fastest_reaction_per_site_per_second": {"r²SCAN+rVV10": [4.2, 4.1, 4.1], "rev-vdW-DF2": [4.1, 3.7, 3.0], "optB88-vdW": [4.2, 4.1, 3.8], "spread": [0.1, 0.4, 1.1]}}, "bare Al₂O₃": {"note": "These take the layer as given, though r²SCAN+rVV10 doesn't show it to stay at 250 or 350 °C.", "cell": "1.11 nm², with 141 atoms in the slab and its layer, 1×1 k-points and a cutoff of 540 eV", "not_searched": ["The products of scission of its Ru–EtCp bond didn't keep their bonds as DFT relaxed them."], "whole_molecule": {"held_by": "no bond or hydrogen bond, going by distances", "shortest_distances_Å": {"its H to the face's Al": 2.79}, "height_of_its_Ru_above_the_undisturbed_layer's_highest_heavy_atom_Å": -1.1, "bader_charge_of_the_bound_molecule_e": -0.03, "binding_energy_eV": {"r²SCAN+rVV10": -1.31, "rev-vdW-DF2": -1.18, "optB88-vdW": -1.65, "HSE06-D3(BJ)": -1.45, "ωB97M-V": -1.56, "spread": "0.47 eV (36%)"}, "vibrations": "estimated", "desorption": {"log10_prefactor_per_second_at_250_C": 18.2, "log10_rate_constant_per_second": {"r²SCAN+rVV10": [4.0, 6.7, 8.5], "rev-vdW-DF2": [5.5, 8.0, 9.6], "optB88-vdW": [-0.1, 3.4, 5.8], "HSE06-D3(BJ)": [2.3, 5.4, 7.4], "ωB97M-V": [1.0, 4.3, 6.6], "spread": [5.6, 4.6, 3.8]}}}, "fastest_reaction_by_r²SCAN+rVV10_at_250_C": {"equation": "[C₆H₅N]H* + Ru(EtCp)₂ → [C₆H₅N]Ru(EtCp)* + EtCpH, where the inhibitor's group is in square brackets", "doubts": ["Some of these results are doubtful; see the notes after them."], "sort": "an attack at the inhibitor's own N–H", "lengths_at_its_top_Å": {"N–H, parting": 1.43, "H–C, forming": 1.38, "Ru–N, forming": 2.28}, "barrier_eV": {"r²SCAN+rVV10": 3.94, "rev-vdW-DF2": 3.78, "optB88-vdW": 3.79, "HSE06-D3(BJ)": 4.09, "ωB97M-V": 4.29, "spread": "0.51 eV (13%)"}, "top_eV": {"r²SCAN+rVV10": 2.63, "rev-vdW-DF2": 2.6, "optB88-vdW": 2.14, "HSE06-D3(BJ)": 2.64, "ωB97M-V": 2.73, "spread": "0.59 eV (22%)"}, "reaction_energy_with_the_by_product_in_the_gas_eV": {"r²SCAN+rVV10": 2.04, "rev-vdW-DF2": 1.92, "optB88-vdW": 1.66, "HSE06-D3(BJ)": 2.06, "ωB97M-V": 2.17, "spread": "0.51 eV (25%)"}, "desorption_barrier_of_the_by_product_eV": {"r²SCAN+rVV10": 0.83, "rev-vdW-DF2": 0.7, "optB88-vdW": 0.92, "HSE06-D3(BJ)": 0.64, "ωB97M-V": 0.85, "spread": "0.28 eV (34%)"}, "vibrations": "estimated", "log10_prefactor_per_second_at_250_C": 14.0, "notes_on_the_results": {"doubts": ["Its saddle wasn't followed down to the reactants and the products."]}}, "log10_rate_of_the_fastest_reaction_per_site_per_second": {"r²SCAN+rVV10": [-31.3, -25.1, -21.1], "rev-vdW-DF2": [-30.5, -24.7, -20.8], "optB88-vdW": [-29.3, -21.1, -17.0], "HSE06-D3(BJ)": [-32.8, -25.1, -21.1], "ωB97M-V": [-35.2, -26.2, -21.9], "spread": [5.9, 5.1, 4.9]}}}, "precursor_on_a_layer_with_one_molecule_missing": {"Ru(0001)": {"cell": "1.57 nm², with 126 atoms in the slab and its layer, 2×2 k-points and a cutoff of 510 eV", "not_searched": ["No further reaction was searched, since in the learned potential the precursor reacts freely with the face itself."], "whole_molecule": {"held_by": "bonding of its Ru to the face's Ru and bonding of its C to the face's Ru", "shortest_distances_Å": {"its C to the face's Ru": 2.17, "its Ru to the face's Ru": 2.52}, "height_of_its_Ru_above_the_undisturbed_layer's_highest_heavy_atom_Å": 0.0, "bader_charge_of_the_bound_molecule_e": -0.59, "binding_energy_eV": {"r²SCAN+rVV10": -1.99, "rev-vdW-DF2": -1.62, "optB88-vdW": -1.64, "spread": "0.37 eV (19%)"}, "vibrations": "estimated", "desorption": {"log10_prefactor_per_second_at_250_C": 19.0, "log10_rate_constant_per_second": {"r²SCAN+rVV10": [-4.4, 0.1, 3.1], "rev-vdW-DF2": [0.0, 3.7, 6.1], "optB88-vdW": [-0.2, 3.5, 6.0], "spread": [4.4, 3.6, 3.0]}}}, "fastest_reaction_by_r²SCAN+rVV10_at_250_C": {"equation": "Ru(EtCp)₂ → C₁₄H₁₇Ru* + H*, by C–H scission", "sort": "scission of one of its C–H bonds", "lengths_at_its_top_Å": {"C–H, parting": 1.45}, "barrier_eV": {"r²SCAN+rVV10": 0.37, "rev-vdW-DF2": 0.4, "optB88-vdW": 0.53, "spread": "0.16 eV (43%)"}, "top_eV": {"r²SCAN+rVV10": -1.63, "rev-vdW-DF2": -1.22, "optB88-vdW": -1.11, "spread": "0.52 eV (32%)"}, "reaction_energy_eV": {"r²SCAN+rVV10": -2.4, "rev-vdW-DF2": -1.94, "optB88-vdW": -1.83, "spread": "0.57 eV (24%)"}, "vibrations": "estimated", "log10_prefactor_per_second_at_250_C": 12.6}, "log10_rate_of_the_fastest_reaction_per_site_per_second": {"r²SCAN+rVV10": [4.2, 4.1, 4.1], "rev-vdW-DF2": [4.2, 4.1, 4.1], "optB88-vdW": [4.2, 4.1, 4.1], "spread": [0.0, 0.0, 0.0]}}, "bare Al₂O₃": {"note": "These take the layer as given, though r²SCAN+rVV10 doesn't show it to stay at 250 or 350 °C.", "cell": "1.11 nm², with 127 atoms in the slab and its layer, 1×1 k-points and a cutoff of 540 eV", "doubts": ["Some of these results are doubtful; see the notes after them."], "whole_molecule": {"held_by": "no bond or hydrogen bond, going by distances", "shortest_distances_Å": {"its H to the face's Al": 2.73}, "height_of_its_Ru_above_the_undisturbed_layer's_highest_heavy_atom_Å": -1.2, "bader_charge_of_the_bound_molecule_e": -0.03, "binding_energy_eV": {"r²SCAN+rVV10": -1.3, "rev-vdW-DF2": -1.16, "optB88-vdW": -1.68, "HSE06-D3(BJ)": -1.45, "ωB97M-V": -1.53, "spread": "0.52 eV (40%)"}, "vibrations": "estimated", "desorption": {"log10_prefactor_per_second_at_250_C": 18.2, "log10_rate_constant_per_second": {"r²SCAN+rVV10": [4.1, 6.9, 8.7], "rev-vdW-DF2": [5.7, 8.1, 9.7], "optB88-vdW": [-0.4, 3.2, 5.6], "HSE06-D3(BJ)": [2.3, 5.4, 7.4], "ωB97M-V": [1.3, 4.6, 6.7], "spread": [6.1, 4.9, 4.1]}}}, "fastest_reaction_by_r²SCAN+rVV10_at_250_C": {"equation": "[C₆H₅N]H* + Ru(EtCp)₂ → [C₆H₅N]Ru(EtCp)* + EtCpH, where the inhibitor's group is in square brackets", "sort": "an attack at the inhibitor's own N–H", "lengths_at_its_top_Å": {"N–H, parting": 1.39, "H–C, forming": 1.36, "Ru–N, forming": 2.26}, "barrier_eV": {"r²SCAN+rVV10": 3.75, "rev-vdW-DF2": 3.67, "optB88-vdW": 3.75, "HSE06-D3(BJ)": 4.02, "ωB97M-V": 4.28, "spread": "0.61 eV (16%)"}, "top_eV": {"r²SCAN+rVV10": 2.45, "rev-vdW-DF2": 2.51, "optB88-vdW": 2.07, "HSE06-D3(BJ)": 2.57, "ωB97M-V": 2.75, "spread": "0.68 eV (28%)"}, "reaction_energy_with_the_by_product_in_the_gas_eV": {"r²SCAN+rVV10": 1.92, "rev-vdW-DF2": 1.88, "optB88-vdW": 1.62, "HSE06-D3(BJ)": 1.92, "ωB97M-V": 2.02, "spread": "0.40 eV (21%)"}, "desorption_barrier_of_the_by_product_eV": {"r²SCAN+rVV10": 0.73, "rev-vdW-DF2": 0.65, "optB88-vdW": 0.88, "HSE06-D3(BJ)": 0.59, "ωB97M-V": 0.65, "spread": "0.29 eV (40%)"}, "vibrations": "estimated", "log10_prefactor_per_second_at_250_C": 12.2}, "log10_rate_of_the_fastest_reaction_per_site_per_second": {"r²SCAN+rVV10": [-31.1, -25.3, -21.6], "rev-vdW-DF2": [-31.5, -25.9, -22.1], "optB88-vdW": [-30.9, -22.7, -18.6], "HSE06-D3(BJ)": [-34.1, -26.5, -22.6], "ωB97M-V": [-37.2, -28.3, -24.0], "spread": [6.3, 5.6, 5.4]}, "other_reactions": [{"equation": "Ru(EtCp)₂ → Ru(EtCp)* + EtCp*", "doubts": ["Some of these results are doubtful; see the notes after them."], "r²SCAN+rVV10": {"top_eV": 2.94, "reaction_energy_eV": 2.49}, "notes_on_the_results": {"doubts": ["At 250 °C its product mostly falls back.", "Its saddle wasn't followed down to the reactants and the products.", "Other bonds changed too, or an inhibitor was pushed up, and the energies include that."]}}], "notes_on_the_results": {"doubts": ["The bound precursor comes within 2.9 Å of its periodic image, so its energy includes that contact."]}}}, "comparison": {"about": "These are calculated steps on ideal slabs, and no forecast of whether or where a film grows, even where the methods agree. A rule that we built on such steps called 22 of 50 published cases of selective deposition rightly (44%), where always saying “no selectivity” gets 25. What follows comes from the same states as the rates above. The precursor's uptake is how often an empty site gains it for at least a second. Where the bound molecule stays that long, every collision is assumed to count, less any that a calculated saddle before that state turns back. Otherwise it's the collisions times the chance of its likeliest reaction that leaves its central atom there. It has a range where a product can fall back or carry that atom off, or where the whole molecule, if it ignored its neighbours, would fill most sites but leaves within a second, as the further step that uses that state up takes a second or no time. Where r²SCAN+rVV10 has a by-product leave within that second, its calculated exit is the further step, and gives no range. By our own criterion the inhibitor stays where a lone molecule takes the layer's form within 100 s at 100 Pa, and then can't return to the gas within a second. A form that loses an H to a metal, or an acidic one to a bare metallic nitride's N or a metal's adsorbed O (whose hop to the metal is assumed), stays instead unless it's over 0.2 eV uphill in free energy, with that H adsorbed or gone as H₂ at 0.1 Pa, and always where we lack the H's energy. The layer is then taken to be complete, unless heat removes one of its molecules, or takes one over the top of a scission on a metal (other than a β hydrogen's), within a second, which may only thin it, and the precursor then has no rate. Nor has it where a form that wouldn't last crosses such a top, or loses one of two fragments other than H, sooner than it returns to the gas. Otherwise, where no form stays the surface is taken to be clean, though a few molecules may still break there, and where only another form does, whose layer wasn't calculated, the precursor has no rate. A layer is full by our own cut-off on what a further molecule gains, and a missing molecule's site is as it was before the inhibitor came. Further bonds, cross-links and reactions of a molecule's leftover ligands are left out, and only a few sorts of loss were searched. A form that has given off a by-product is assumed not to return, though on a hydroxylated oxide it might, by taking a neighbouring OH's proton.", "the_inhibitor's_fate": {"Ru(0001)": {"note": "These leave out its decomposition, which has no calculated rate.", "r²SCAN+rVV10": ["stays unless it decomposes", "stays unless it decomposes", "stays unless it decomposes"], "rev-vdW-DF2": ["stays unless it decomposes", "stays unless it decomposes", "stays unless it decomposes"], "optB88-vdW": ["stays unless it decomposes", "stays unless it decomposes", "stays unless it decomposes"]}, "bare Al₂O₃": {"note": "These leave out its decomposition, which has no calculated rate.", "r²SCAN+rVV10": ["stays, but may thin as its last molecule goes back", "has no known fate (its layer's energies and a lone molecule's disagree)", "doesn't stay"], "rev-vdW-DF2": ["has no known fate (its layer's energies and a lone molecule's disagree)", "doesn't stay by the paths that were found", "doesn't stay"], "optB88-vdW": ["stays, but may thin as its last molecule goes back", "doesn't stay by the paths that were found", "doesn't stay"], "HSE06-D3(BJ)": ["stays, but may thin as its last molecule goes back", "has no known fate (its layer's energies and a lone molecule's disagree)", "doesn't stay"], "ωB97M-V": ["stays", "has no known fate (its layer's energies and a lone molecule's disagree)", "doesn't stay"]}}, "log10_of_the_precursor's_uptake_on_Ru(0001)_over_that_on_bare Al₂O₃": {"without the inhibitor": {"r²SCAN+rVV10": ["0.0 to 20.2", "0.0 to 19.8", "10.3 to 19.4"], "rev-vdW-DF2": ["0.0 to 21.8", "12.1 to 21.0", "10.9 to 20.5"], "optB88-vdW": [0.0, "0.0 to 17.4", "8.0 to 17.4"], "spread": [21.8, 12.1, 3.1]}}, "at_250_C": {"the inhibitor": "By r²SCAN+rVV10, on Ru(0001) the inhibitor stays unless it decomposes, and on bare Al₂O₃ it has no known fate (its layer's energies and a lone molecule's disagree). On Ru(0001) one more molecule would still lower the free energy, by about 0.2 eV, so a real layer may be denser, and may block better. On Ru(0001) no rate is given for the layer's loss by heat. By rev-vdW-DF2 and optB88-vdW, on bare Al₂O₃ it doesn't stay by the paths that were found. The film's own surface is like Ru(0001), so in this model further doses of the inhibitor would fare on the film as they do there.", "without the inhibitor": "By r²SCAN+rVV10, on Ru(0001) the precursor binds by 3.2 eV and stays, and is assumed to be taken up at every collision, which is an upper limit, as any barrier on its way in is left out. On Ru(0001) its bound state already has a bond far longer than in the gas, and so is partly reacted. On bare Al₂O₃ the precursor is taken up by reacting (Ru(EtCp)₂ → Ru(EtCp)* + EtCp*), at under 10^-10 s⁻¹, or at about 10^4 s⁻¹ if the whole molecule, which fills most sites but leaves within a second, is used up at once. On bare Al₂O₃ part of that reaction's way has no calculated top, so the rate may be too high. Its calculated uptake is left undecided between the two by r²SCAN+rVV10 and optB88-vdW, but at least tenfold faster on Ru(0001) by rev-vdW-DF2."}}, "run_times": {"about": "Measured hours of all the calculations that this pair draws on, most of which other records share. A card is a GPU.", "programs": ["dft", "dft", "PET-MAD-S 1.6.0", "simple-dftd3 1.7"], "r²SCAN+rVV10": {"core_hours": 1570.7, "card_hours": 0.26}, "rev-vdW-DF2": {"core_hours": 146.66}, "optB88-vdW": {"core_hours": 150.81}, "HSE06-D3(BJ)": {"core_hours": 52.9}, "ωB97M-V": {"core_hours": 135.14, "card_hours": 0.01}, "searches, and other runs": {"core_hours": 516.24, "card_hours": 0.26}}}